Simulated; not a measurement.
{"material": "amorphous Zr₆₀Sr₄₀ oxide", "nominal_atomic_percent": {"O": 61.54, "Sr": 15.38, "Zr": 23.08}, "how_its_cells_were_made": "The learned potential PET-MAD-S 1.6 cooled 6 melts of about 100 atoms (starting temperature 3700 to 4200 K) at 82 to 93 K/ps, with its pressure corrected to DFT's, to 45% of their starting temperature, and then to 300 K in a few ps. VASP, in r²SCAN+rVV10 without spin, then relaxed each glass's atoms and volume at 0 K. Springs kept the hot anions from pairing. So fast a quench leaves more disorder than a real glass has, and the composition may really crystallise or unmix.", "cell": "Number 2 of 6. One cell's values scatter about the glass's.", "atoms_in_the_cell": {"O": 62, "Sr": 16, "Zr": 23}, "structure": {"method": "A learned potential's quench, last relaxed in r²SCAN+rVV10 by our DFT code.", "cubic_cell_side_angstrom": 11.337, "positions_angstrom": {"O": [[1.15, 10.7, 5.49], [0.92, 1.88, 5.86], [9.4, 4.47, 3.44], [0.78, 4.44, 1.13], [2.9, 10.11, 7.56], [8.42, 1.43, 2.4], [10.32, 10.19, 3.82], [9.38, 8.24, 10.19], [1.48, 8.54, 3.86], [11.21, 1.16, 3.27], [3.3, 4.07, 10.8], [9.61, 7.15, 7.86], [3.4, 2.94, 3.38], [4.64, 6.68, 5.03], [5.97, 11.3, 9.39], [10.58, 10.93, 9.35], [0.58, 8.82, 9.73], [7.51, 9.63, 3.86], [4.82, 3.88, 8.54], [6.63, 6.99, 9.22], [2.09, 4.17, 7.31], [6.62, 2.89, 10.27], [7.46, 1.59, 7.77], [10.1, 1.29, 7.25], [3.89, 1.55, 9.96], [9.81, 7.2, 1.64], [7.2, 7.32, 6.08], [5.67, 1.23, 0.96], [9.88, 2.63, 9.23], [1.77, 5.44, 4.65], [9.01, 3.73, 0.71], [7.48, 6.99, 3.03], [10.49, 4.09, 6.77], [7.57, 3.97, 5.61], [0.95, 3.68, 9.56], [6.87, 3.93, 2.24], [3.53, 9.43, 10.09], [1.78, 1.45, 8.36], [3.49, 0.42, 4.8], [0.28, 10.27, 1.03], [4.5, 4.15, 5.57], [9.02, 1.75, 5.12], [2.25, 6.57, 9.67], [9.16, 9.75, 1.32], [8.09, 4.71, 8.17], [4.66, 8.87, 3.34], [3.11, 11.28, 0.99], [3.73, 6.1, 1.15], [4.25, 1.67, 7.06], [0.66, 8.27, 7.17], [6.26, 1.73, 4.33], [10.21, 7.56, 4.4], [3.23, 7.18, 7.28], [5.68, 9.59, 5.87], [8.62, 0.82, 11.18], [5.55, 9.71, 0.75], [10.05, 10.09, 6.37], [10.31, 5.44, 10.21], [8.3, 10.15, 8.34], [11.21, 1.64, 0.45], [7.65, 6.04, 0.09], [1.16, 7.41, 0.81]], "Sr": [[7.38, 8.48, 0.14], [3.37, 8.91, 5.38], [0.37, 5.88, 8.23], [4.78, 5.16, 3.15], [3.47, 2.33, 1.09], [1.35, 0.01, 10.43], [0.84, 3.32, 3.76], [3.42, 8.52, 1.34], [5.5, 5.19, 10.55], [6.05, 5.5, 7.05], [9.07, 5.98, 5.67], [1.75, 10.88, 3.03], [0.5, 6.5, 2.93], [6.02, 9.05, 8.14], [5.73, 11.0, 2.88], [7.62, 11.04, 5.96]], "Zr": [[10.88, 8.54, 0.25], [4.67, 11.03, 10.97], [10.1, 0.39, 1.6], [0.1, 8.89, 5.3], [8.95, 0.62, 9.18], [7.4, 2.27, 0.68], [3.08, 5.51, 6.04], [9.07, 8.72, 3.09], [4.47, 2.23, 4.96], [2.36, 8.42, 8.72], [10.16, 9.13, 8.34], [5.66, 1.89, 8.78], [0.22, 2.66, 7.77], [8.68, 3.09, 7.08], [10.73, 3.55, 11.02], [8.45, 5.5, 1.84], [2.52, 0.48, 6.66], [2.1, 5.64, 0.08], [8.0, 2.93, 3.84], [10.73, 0.55, 5.29], [8.59, 6.27, 9.42], [6.19, 8.09, 4.56], [2.96, 3.22, 8.99]]}}, "density": {"method": "The volume that VASP's r²SCAN+rVV10 gave after the learned potential's quench.", "known_error": "It was 4% from the measured density (root mean square) in 45 oxide glasses and dense films.", "g_per_cm3": 5.12}, "thermal_conductivity": {"method": "Calculated by the harmonic theory of Allen and Feldman, in r²SCAN+rVV10 without spin, by our plane-wave PAW DFT code. That relaxed the cell's atoms again at its volume, to 0.003 eV/Å, and found its force constants by perturbation theory, at 500 eV and Γ. They were interpolated to 4×4×4 wavevectors, with the long-ranged forces of the Born charges. A mode's diffusivity sums its couplings to the others by the heat flux, and we gave that sum's delta function a Gaussian's standard deviation of 0.98 meV, which is four spacings of the lower half of the modes. The modes have Bose–Einstein statistics, and the structure is frozen at every temperature. Anharmonicity, the long free paths of sound waves, any electrons' heat and a film's interfaces are left out.", "known_error": "It usually reads low, and it failed its check on films. For about 55 bulk oxide glasses at room temperature, it gave a median 0.8 of the measured value, and 0.65 to 1.1 for eight in ten. About a quarter of those were measured as diffusivities, which we multiplied by our own heat capacities. For 19 oxide and nitride films the median was 0.8 too, but that range was 0.5 to 1.6, and it predicted the changes between one laboratory's films no better than assuming none. In–Zn and In–Ga–Zn oxides read 0.45 to 0.75, and no oxide of Hf or Zr could be checked. Other temperatures are nearly unchecked, and the cold values can be much lower still, as Si₃N₄'s was at 100 K.", "at_300_k_w_per_m_k": 0.854, "along_x_y_and_z_at_300_k_w_per_m_k": [0.804, 0.889, 0.871], "by_temperature_w_per_m_k": {"100 K": 0.455, "150 K": 0.619, "200 K": 0.73, "250 K": 0.804, "300 K": 0.854, "400 K": 0.914, "500 K": 0.946, "600 K": 0.965}}, "dielectric_response": {"method": "Perturbation theory in r²SCAN+rVV10 by our DFT code, on a shifted 2×2×2 mesh, with the ions' part from the harmonic modes at Γ. One soft mode can dominate that part in a cell.", "known_error": "These weren't themselves checked against measurements. In 356 oxide cells both constants were a median 2% above those of a method in VASP, whose static constant erred by about 25% against measured oxides. That one was 1.6 to 1.8 times too high for five of nine films with much La or Zr, and only 0.4 to 0.6 of the four highest measured constants, those of Nb₂O₅, SrTa₂O₆, LaLuO₃ and a bismuth borate.", "electronic_dielectric_constant": 4.05, "static_dielectric_constant": 21.0, "mean_born_charges_e": {"O": -2.49, "Sr": 2.55, "Zr": 4.93}}, "run_times": ["r²SCAN+rVV10 relaxation, perturbation theory with a field and Allen–Feldman sums in our DFT code (101 atoms): 623 s on 16 vCPUs (AMD EPYC)."]}